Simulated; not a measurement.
{"formula": "Nb5GaSb2", "space_group": "I4/mcm", "property": "orbital make-up of the electronic states", "method": {"name": "r²SCAN, with Löwdin's projections of the states", "program": "our DFT code", "known_error": "In our tests on 61 crystals, our DFT code and VASP agreed within 0.05 eV on a centre and 1 point on a share nine times in ten, but another choice of orbitals often changes a share by 10 to 60% of itself, and typically moves a centre by 0.1 eV, or by 0.3 for an early metal's d and 0.7 for a metal's p."}, "notes": ["Our DFT code projects the states on free atoms' orbitals, made orthogonal by Löwdin's method, and our own script averages over energy, so counts and shares are approximate.", "A shell's centre is the mean energy of the middle 80% of its filled states, over all its element's atoms, and its marks are the means around their 10% and 90% points. Its count includes its share of the bonds, so a formally empty shell has one too.", "Energies are from the Fermi level, and states are counted down to −17 eV. A shell may have gaps between its marks, so its centre is a mean and needn't be a level. Weight in a distant band can pull a mark far out, and the centre too.", "Densities of states are of both spins, and are converged to about 5%, except beside narrow peaks and in dips. Those at the Fermi level are averaged over about 0.1 eV, so beside a steep edge they take in its tail.", "The rest of the states lies in shells that aren't named, such as most elements' outer s, or in no orbital, as between the atoms. Most metals' empty p shells aren't projected on, so their neighbours' counts and shares take in part of that weight.", "These states are calculated without spin–orbit coupling, which would split Sb 5p."], "structure": {"cell": {"a": 10.588, "c": 5.213}, "sites": [["Nb", "4b", 0, 0.5, 0.25], ["Nb", "16k", 0.0722, 0.2199, 0], ["Ga", "4a", 0, 0, 0.25], ["Sb", "8h", 0.1685, 0.6685, 0]], "relaxed_in": "r²SCAN", "starting_structure": "a calculated one from the Materials Cloud three-dimensional crystals database, as copied in the data set Massive Atomic Diversity"}, "values": {"filled_shells": {"Nb 4d": {"electrons_per_atom": 4.4, "centre_eV": -2.34, "lower_mark_eV": -5.7, "upper_mark_eV": -0.6}, "Ga 4s": {"electrons_per_atom": 1.0, "centre_eV": -7.41, "lower_mark_eV": -9.0, "upper_mark_eV": -3.7}, "Ga 4p": {"electrons_per_atom": 2.3, "centre_eV": -3.31, "lower_mark_eV": -7.1, "upper_mark_eV": -1.4}, "Sb 5s": {"electrons_per_atom": 1.3, "centre_eV": -10.88, "lower_mark_eV": -11.7, "upper_mark_eV": -8.1}, "Sb 5p": {"electrons_per_atom": 3.3, "centre_eV": -4.41, "lower_mark_eV": -6.0, "upper_mark_eV": -2.3}}, "states_at_the_fermi_level_per_eV_per_atom": 0.45, "mean_states_per_eV_per_atom_in_ranges_from_the_fermi_level": {"−1.5 to 0 eV": 0.61, "−0.3 to 0 eV": 0.4, "0 to 0.3 eV": 0.56, "0 to 1.5 eV": 0.75}, "shares_at_the_fermi_level_percent": {"Nb 4d": 87, "Sb 5p": 4, "Ga 4p": 3, "the rest": 5}, "states_at_the_fermi_level_per_eV_per_atom_of_its_element": {"Nb 4d": 0.62, "Ga 4s": 0.01, "Ga 4p": 0.1, "Sb 5s": 0.006, "Sb 5p": 0.078}}, "ground_state": {"method": "r²SCAN", "program": "our DFT code", "energy_above_hull_meV_per_atom": 9, "magnetic_order": "none"}, "notes_on_the_results": {"notes": ["Within 1.5 eV of the Fermi level the density of states, per eV and atom and averaged over about 0.1 eV, is highest (1.10) at the lower end of that range. Within 1.5 eV of the Fermi level it is lowest (0.38) at −0.15 eV."]}, "run_times": {"this_property": ["Our DFT code, r²SCAN single point with density of states (16 atoms, 8×8×8 k-mesh, 14×14×14 k-mesh for the density of states): 63 s on 16 vCPUs (AMD EPYC)."]}}